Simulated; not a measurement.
{"fragment": "HN(CH3)2", "formula": "C2H7N", "face": "Rh(111)", "about": "Part of a network of reactions for the thermal atomic layer deposition of Rh on itself. The slab was cut from the crystal at rev-vdW-DF2's lattice (a = 3.811 Å), and is 6.6 Å thick, with its lowest 50% of atoms held. In rev-vdW-DF2's tests of this slab with Cl, CO and an adatom, a finer k-mesh than the energies' moved an energy of adsorption by up to 0.01 eV (0.6%), a wider cell (where the site was the same) by 0.04 eV (2.1%), and more held layers by 0.06 eV (3.0%), where the percentages are of those energies' mean size. The clean slab has no moment in rev-vdW-DF2, but r²SCAN+rVV10 has a magnetic state that is 3 meV an atom lower, which isn't used.", "method": "Plane-wave PAW DFT. rev-vdW-DF2 made the structures and vibrations, from starts that learned potentials proposed, and r²SCAN+rVV10, optB88-vdW and RPBE are single points on those structures. optB88-vdW is close kin to rev-vdW-DF2, so their agreement shows little, and RPBE has no dispersion, so it binds large fragments too weakly. A star marks what is adsorbed. Each fragment is alone in its cell on a clean face, where a film that grows is crowded and rough. Energies are electronic, with no zero-point energy unless they say so. The slab is Rh64, with its lowest 32 atoms held, in a cell of 1.01 nm² by 25 Å, with a dipole correction. Its k-mesh is 2×2 shifted for structures and 3×3 shifted for energies, which are extrapolated from a Gaussian smearing of 0.2 eV. Each energy had a search for lower electronic states. rev-vdW-DF2's also tested for a magnet, and the other methods have spin only where it found one. Free molecules and solids were relaxed in rev-vdW-DF2 too, in cells and meshes of their own, and each method has one cutoff for them and the slab. Atoms count as bonded within 1.22 times the sum of their covalent radii plus 0.1 Å, and hollows of different stacking aren't told apart. Wavenumbers are with the slab held still, so by the reduced mass the stretch of a bond to one of its atoms is too low, by up to about half where that atom is much the lighter.", "search": "The learned potential PET-MAD relaxed 112 starts, which were made by docking it at random sites. It then tried 64 changes to the lowest. Another learned potential relaxed 144 more starts. DFT relaxed 2 of the proposed structures.", "known_errors": ["Against 9 binding energies of H, O and small molecules on Ru, Rh and Ir, derived from measurements, the mean absolute error was 0.33 eV (29% of the mean size) in rev-vdW-DF2, 0.49 (43%) in r²SCAN+rVV10, 0.33 (29%) in optB88-vdW and 0.29 (25%) in RPBE. In rev-vdW-DF2, all of them were too strong. RPBE's error is mostly that of NH₃ and two alkanes, which it binds too weakly or not at all. In rev-vdW-DF2, 7 differences between them of over 0.2 eV (0.61 on average) were 25% off, and 100% had the right sign. So rev-vdW-DF2 missed our pass mark (0.2 eV and 25%, with differences under 50% off and 85% right in sign). Trends between faces are barely tested. No measured case had a halogen, a precursor or a large ligand, or was on Mo or a compound.", "A random 75 early fragments were searched again, about three times as hard and from another seed. In rev-vdW-DF2 that found a state over 0.1 eV lower (3% of a mean formation energy) in 6 of them, by at most 0.8 eV. The larger ones among them had had about 50 to 65 starts on PET-MAD, where later ones have 112."], "adsorption_energy_eV": {"reaction": "HN(CH3)2(g) → HN(CH3)2*", "rev-vdW-DF2": -1.4, "r²SCAN+rVV10": -1.61, "optB88-vdW": -1.45, "RPBE": -0.42, "range": "1.19 eV, 98% of their mean size (0.21 eV without RPBE)", "signs": "agree"}, "formation_energy_eV": {"reaction": "2 CH4(g) + NH3(g) → HN(CH3)2* + 2 H2(g)", "rev-vdW-DF2": 0.49, "r²SCAN+rVV10": 0.5, "optB88-vdW": 0.43, "RPBE": 1.77, "range": "1.34 eV, 168% of their mean size (0.07 eV without RPBE)", "signs": "agree"}, "desorption": {"about": "Whole, by detailed balance with an ideal gas, assuming that every collision sticks with no barrier, on 15 sites a nm². It may react sooner. The adsorbate's atoms vibrate harmonically on a rigid slab, with imaginary modes and those under 50 cm⁻¹ raised to that, which understates the entropy of what is loosely bound.", "°C": [200, 300, 400], "rev-vdW-DF2_zero_point_change_on_adsorbing_eV": 0.06, "free_energy_of_adsorption_at_10_Pa_eV": {"rev-vdW-DF2": [-0.1, 0.16, 0.41], "r²SCAN+rVV10": [-0.31, -0.05, 0.2], "optB88-vdW": [-0.14, 0.11, 0.37]}, "log10_rate_constant_per_s": {"rev-vdW-DF2": [3.0, 5.4, 7.1], "r²SCAN+rVV10": [0.8, 3.6, 5.5], "optB88-vdW": [2.6, 5.0, 6.8], "range": [2.2, 1.8, 1.6]}, "unbound_at_this_structure_or_too_weakly_bound_for_a_rate_in": ["RPBE"]}, "in_rev-vdW-DF2": {"bonded": "N to 1 Rh", "bonds_to_the_slab_Å": {"N5–Rh(s)": [2.17]}, "own_bonds_Å": {"C1–N5": 1.48, "N5–C7": 1.48}, "bader_charge_e": 0.17, "bader_charges_e": {"C1": 0.29, "N5": -0.92, "C7": 0.29}, "work_function_eV": {"clean": 5.43, "with_it": 4.3}, "d_band_centre_of_the_bonded_atoms_when_clean_eV": -1.77, "largest_move_of_a_slab_atom_Å": 0.14, "wavenumbers_cm-1": "54 73 80 199 226 261 273 373 439 869 964 986 1022 1104 1165 1214 1373 1389 1398 1409 1429 1431 1435 2897 2899 2969 2970 3004 3006 3299", "structure_Å": "C1 0.00 0.00 2.97; H2 0.88 -0.50 2.53; H3 -0.04 -0.20 4.05; H4 0.09 1.08 2.80; N5 -1.23 -0.49 2.30; H6 -1.25 -1.52 2.39; C7 -2.43 0.06 2.96; H8 -2.40 -0.14 4.05; H9 -2.47 1.15 2.79; H10 -3.33 -0.40 2.53; Rh(s) -1.22 -0.37 0.14"}, "run_times": ["a search for a fragment's poses with the learned potential PET-MAD (74 atoms): 477 s on 16 vCPUs (AMD EPYC).", "relaxations with a learned potential, and not DFT (74 atoms): 7 s on one shared H100.", "rev-vdW-DF2 relaxation of a slab, 3 runs (64 to 74 atoms): 27 to 215 s each on 16 vCPUs (AMD EPYC).", "rev-vdW-DF2 single point on a slab, with a search for lower electronic states, 3 runs (64 to 74 atoms): 18 to 398 s each on 16 vCPUs (AMD EPYC).", "r²SCAN+rVV10 single point on a slab, with a search for lower electronic states, 2 runs (64 to 74 atoms): 101 to 291 s each on 16 vCPUs (AMD EPYC).", "optB88-vdW single point on a slab, with a search for lower electronic states, 2 runs (64 to 74 atoms): 40 to 97 s each on 16 vCPUs (AMD EPYC).", "RPBE single point on a slab, with a search for lower electronic states, 2 runs (64 to 74 atoms): 29 to 68 s each on 16 vCPUs (AMD EPYC).", "rev-vdW-DF2 force constants of an adsorbate by finite differences in the DFT code, 2 runs (74 atoms): 443 to 500 s each on 16 vCPUs (AMD EPYC)."]}